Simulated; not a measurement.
{"formula": "V2Te", "space_group": "P4/nmm", "property": "electric field gradients and quadrupole couplings", "method": {"name": "r²SCAN+rVV10", "program": "dft", "known_error": "In our tests on 74 crystals, none a known magnet or with a U, 83 quadrupole couplings lay typically 10% from the measured ones, but small ones can be far off, and in four salts with nearly degenerate d orbitals Fe's Mössbauer splittings were mostly 1.6 to 3 times too large."}, "notes": ["The gradients are for atoms at rest. Vzz is the tensor's principal value of largest size. A coupling is the size of eQVzz/h, for the isotope's tabulated quadrupole moment Q (Stone, IAEA, INDC(NDS)-0833, 2021). A site's number counts its element's sites in the structure's order.", "Spin–orbit coupling is left out, which can move the gradients at and beside Te. In our tests it moved some heavy elements' by next to nothing, and Bi's in Bi₂Se₃ by over half.", "The gradients are those of the magnetic state, whose order, uneven filling of the orbitals or slight distortion can give a site a gradient or an asymmetry that the structure's symmetry forbids. Where it makes a site's atoms differ, the largest is given. An NQR line leaves out the hyperfine field of that order, which would split it.", "The remaining notes are on the crystal's structure and ground state.", "r²SCAN+rVV10 can give a metal moments that are too large, or that the real one lacks, and can choose the wrong order."], "caution": "Some of these results are doubtful; see the notes after them.", "structure": {"origin_choice": 2, "cell": {"a": 3.237, "c": 10.495}, "sites": [["V", "2c", 0.25, 0.25, 0.0676], ["V", "2c", 0.25, 0.25, 0.8073], ["Te", "2c", 0.25, 0.25, 0.3388]], "relaxed_in": "r²SCAN+rVV10", "starting_structure": "a guess, made by putting other elements into a structure that a learned potential had relaxed, and scaling its cell"}, "values": {"sites": {"V1": {"Vzz_1e21_V_per_m2": 1.48, "asymmetry": 0.0, "Vzz_axis": "along c (along its bonds to Te and V)", "isotope": "51V", "quadrupole_coupling_size_MHz": 1.85, "highest_NQR_line_MHz": 0.397}, "V2": {"Vzz_1e21_V_per_m2": -2.78, "asymmetry": 0.0, "Vzz_axis": "along c (towards a neighbouring V)", "isotope": "51V", "quadrupole_coupling_size_MHz": 3.49, "highest_NQR_line_MHz": 0.749}, "Te": {"Vzz_1e21_V_per_m2": -8.98, "asymmetry": 0.0}}}, "ground_state": {"method": "r²SCAN+rVV10", "program": "dft", "energy_above_hull_meV_per_atom": 221, "magnetic_order": "antiferromagnetic", "kind_of_order_is_decided_in_this_method": false}, "notes_on_the_results": {"notes": ["By Löwdin's projections, V1's d orbitals hold 3.97 electrons, and dxy + dx²−y² − (dxz + dyz)/2 − dz² is −0.02, with z along the axis of Vzz; V2's d orbitals hold 4.07 electrons, and dxy + dx²−y² − (dxz + dyz)/2 − dz² is −0.16, with z along the axis of Vzz. These counts move charge from anions to cations, so they compare only between sites with like neighbours, and to about 0.03 electron. A positive imbalance makes Vzz more positive, but uneven p orbitals, which aren't counted, often outweigh it.", "At Te, a coarser mesh of k-points may change the gradient by up to a quarter, or by 0.04 × 10²¹ V/m² where it is small.", "The remaining notes are on the crystal's structure and ground state.", "The magnetic order is undecided, since the lowest states are too close to rank with confidence."]}, "run_times": {"this_property": ["r²SCAN+rVV10 single point with electric field gradients, 2 runs (12 atoms, spin-polarised): 24 s (484 k-points) and 33 s (800 k-points) on 16 vCPUs (AMD EPYC).", "r²SCAN+rVV10 single point (12 atoms, 512 k-points, spin-polarised): 43 s on 16 vCPUs (AMD EPYC).", "Together these used 27 vCPU-minutes."]}}